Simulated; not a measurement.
{"series": "Fluorite oxides with 2 Y on cation sites, 1 anion vacancy and 2 uncompensated anion vacancies, in a cell of 32 formula units, stress-free", "what_changes": "the host", "about": "These values are gathered from the members' own records, and the series may have further members that aren't given here. A pair of members is compared in the methods that have both. The methods disagree on it if two put it in opposite orders, each by more than any stated margin, and it's otherwise too close to tell if one is within that margin. Signs are counted likewise. A percentage is null where the mean size is within the margin. Agreement between methods doesn't show that they're right.", "quantities": [{"quantity": "the monoclinic (P2₁/c) phase's energy over the polar phase's, in meV per formula unit", "methods_and_checks": ["DFT, from structures that the learned potential PET-MAD proposed. Each semilocal functional has its own relaxations, and any other method is a single point on those of r²SCAN+rVV10. The nearest checks against measurements follow, for r²SCAN+rVV10. The tetragonal phase's energy over the monoclinic's at 0 K, against the heats of that change in hot HfO2 and ZrO2: 28% too high on 2 values (mark 30%); the change is 98% off. This missed our marks. Whether the dopants with which one lab found a high remanent polarisation (Y, La, Sr, Ba, Nd, Sm and Er) favour polar over monoclinic HfO2, at 6.25%, more than those with a low one (Al, Ga, In, Mg, Co and Ni): 42 of 42 pairs go the right way. This met our marks. The order within either group wasn't tested. Which way HfO2's phases move with more Y, Sr, Ba, Mg or Ce, against experiment: 5 of 6 go the right way. This met our marks. The wrong one is Mg's."], "members": [{"member": "Hf0.5Zr0.5O2", "note": "Its own record lists a doubt. The search for electronic states lowered the monoclinic phase by 0.06 eV a cell in r²SCAN+rVV10, 0.04 eV a cell in r²SCAN and 0.03 eV a cell in HSE06. The lower energy is used, but the atoms weren't relaxed again in that state. In the monoclinic phase the DFT code warned of no_initial_moments.", "r²SCAN+rVV10": -19.0, "r²SCAN": -34.7, "PBEsol": -34.0, "LDA": -22.1, "HSE06": -45.7}, {"member": "HfO2", "note": "Its own record lists a doubt. In the polar phase the DFT code warned of no_initial_moments.", "r²SCAN+rVV10": -22.6, "r²SCAN": -39.3, "PBEsol": -38.6, "LDA": -27.0, "HSE06": -47.8}, {"member": "ZrO2", "r²SCAN+rVV10": -13.4, "r²SCAN": -30.6, "PBEsol": -32.3, "LDA": -17.2, "HSE06": -44.3}], "agreement": {"margin": 2.0, "all methods": {"on_each_member's_sign": {"agree": 3, "disagree": 0}, "on_each_pair's_order": {"agree": 2, "disagree": 0, "too_close_to_tell": 1}}, "r²SCAN against r²SCAN+rVV10": {"on_each_member's_sign": {"agree": 3, "disagree": 0}, "on_each_pair's_order": {"agree": 3, "disagree": 0}, "mean_difference": -16.5, "mean_absolute_difference_as_percent_of_the_mean_size": 90.2, "mean_absolute_difference_in_changes_between_members_as_percent_of_their_mean_size": 16.3}, "PBEsol against r²SCAN+rVV10": {"on_each_member's_sign": {"agree": 3, "disagree": 0}, "on_each_pair's_order": {"agree": 2, "disagree": 0, "too_close_to_tell": 1}, "mean_difference": -16.6, "mean_absolute_difference_as_percent_of_the_mean_size": 90.7, "mean_absolute_difference_in_changes_between_members_as_percent_of_their_mean_size": 42.4}, "LDA against r²SCAN+rVV10": {"on_each_member's_sign": {"agree": 3, "disagree": 0}, "on_each_pair's_order": {"agree": 3, "disagree": 0}, "mean_difference": -3.77, "mean_absolute_difference_as_percent_of_the_mean_size": 20.5, "mean_absolute_difference_in_changes_between_members_as_percent_of_their_mean_size": 14.1}, "HSE06 against r²SCAN+rVV10": {"on_each_member's_sign": {"agree": 3, "disagree": 0}, "on_each_pair's_order": {"agree": 2, "disagree": 0, "too_close_to_tell": 1}, "mean_difference": -27.6, "mean_absolute_difference_as_percent_of_the_mean_size": 150.5, "mean_absolute_difference_in_changes_between_members_as_percent_of_their_mean_size": 62.0}}}, {"quantity": "the tetragonal (P4₂/nmc) phase's energy over the polar phase's, in meV per formula unit", "methods_and_checks": ["DFT, from structures that the learned potential PET-MAD proposed. Each semilocal functional has its own relaxations, and any other method is a single point on those of r²SCAN+rVV10. The nearest checks against measurements follow, for r²SCAN+rVV10. The tetragonal phase's energy over the monoclinic's at 0 K, against the heats of that change in hot HfO2 and ZrO2: 28% too high on 2 values (mark 30%); the change is 98% off. This missed our marks. Whether the dopants with which one lab found a high remanent polarisation (Y, La, Sr, Ba, Nd, Sm and Er) favour polar over monoclinic HfO2, at 6.25%, more than those with a low one (Al, Ga, In, Mg, Co and Ni): 42 of 42 pairs go the right way. This met our marks. The order within either group wasn't tested. Which way HfO2's phases move with more Y, Sr, Ba, Mg or Ce, against experiment: 5 of 6 go the right way. This met our marks. The wrong one is Mg's."], "members": [{"member": "Hf0.5Zr0.5O2", "r²SCAN+rVV10": 4.1, "r²SCAN": 9.2, "PBEsol": 3.9, "LDA": -10.7, "HSE06": 6.6}, {"member": "HfO2", "note": "Its own record lists a doubt. In the polar phase the DFT code warned of no_initial_moments.", "r²SCAN+rVV10": 24.2, "r²SCAN": 26.9, "PBEsol": 21.6, "LDA": 10.6, "HSE06": 22.5}, {"member": "ZrO2", "r²SCAN+rVV10": -14.7, "r²SCAN": -8.8, "PBEsol": -13.9, "LDA": -32.8, "HSE06": -8.5}], "agreement": {"margin": 2.0, "all methods": {"on_each_member's_sign": {"agree": 2, "disagree": 1}, "on_each_pair's_order": {"agree": 3, "disagree": 0}}, "r²SCAN against r²SCAN+rVV10": {"on_each_member's_sign": {"agree": 3, "disagree": 0}, "on_each_pair's_order": {"agree": 3, "disagree": 0}, "mean_difference": 4.57, "mean_absolute_difference_as_percent_of_the_mean_size": 31.9, "mean_absolute_difference_in_changes_between_members_as_percent_of_their_mean_size": 8.2}, "PBEsol against r²SCAN+rVV10": {"on_each_member's_sign": {"agree": 3, "disagree": 0}, "on_each_pair's_order": {"agree": 3, "disagree": 0}, "mean_difference": -0.667, "mean_absolute_difference_as_percent_of_the_mean_size": 8.4, "mean_absolute_difference_in_changes_between_members_as_percent_of_their_mean_size": 8.7}, "LDA against r²SCAN+rVV10": {"on_each_member's_sign": {"agree": 2, "disagree": 1}, "on_each_pair's_order": {"agree": 3, "disagree": 0}, "mean_difference": -15.5, "mean_absolute_difference_as_percent_of_the_mean_size": 108.1, "mean_absolute_difference_in_changes_between_members_as_percent_of_their_mean_size": 11.6}, "HSE06 against r²SCAN+rVV10": {"on_each_member's_sign": {"agree": 3, "disagree": 0}, "on_each_pair's_order": {"agree": 3, "disagree": 0}, "mean_difference": 2.33, "mean_absolute_difference_as_percent_of_the_mean_size": 24.2, "mean_absolute_difference_in_changes_between_members_as_percent_of_their_mean_size": 20.3}}}, {"quantity": "the polar phase's gap, in eV", "methods_and_checks": ["DFT, from structures that the learned potential PET-MAD proposed. Each semilocal functional has its own relaxations, and any other method is a single point on those of r²SCAN+rVV10. The gap counts a defect's level. The nearest checks against measurements follow. The HSE06 gap, against a film of Hf0.5Zr0.5O2: 6% too high on 1 value (mark 10%). This met our marks."], "members": [{"member": "Hf0.5Zr0.5O2", "r²SCAN+rVV10": 1.37, "r²SCAN": 1.42, "PBEsol": 1.07, "LDA": 1.01, "HSE06": 1.9}, {"member": "HfO2", "note": "Its own record lists a doubt. In the polar phase the DFT code warned of no_initial_moments.", "r²SCAN+rVV10": 0.98, "r²SCAN": 1.05, "PBEsol": 0.83, "LDA": 0.8, "HSE06": 1.51}, {"member": "ZrO2", "r²SCAN+rVV10": 1.17, "r²SCAN": 1.2, "PBEsol": 0.92, "LDA": 0.84, "HSE06": 1.79}], "agreement": {"margin": 0.03, "all methods": {"on_each_member's_sign": {"agree": 3, "disagree": 0}, "on_each_pair's_order": {"agree": 3, "disagree": 0}}, "r²SCAN against r²SCAN+rVV10": {"on_each_member's_sign": {"agree": 3, "disagree": 0}, "on_each_pair's_order": {"agree": 3, "disagree": 0}, "mean_difference": 0.05, "mean_absolute_difference_as_percent_of_the_mean_size": 4.3, "mean_absolute_difference_in_changes_between_members_as_percent_of_their_mean_size": 10.3}, "PBEsol against r²SCAN+rVV10": {"on_each_member's_sign": {"agree": 3, "disagree": 0}, "on_each_pair's_order": {"agree": 3, "disagree": 0}, "mean_difference": -0.233, "mean_absolute_difference_as_percent_of_the_mean_size": 19.9, "mean_absolute_difference_in_changes_between_members_as_percent_of_their_mean_size": 38.5}, "LDA against r²SCAN+rVV10": {"on_each_member's_sign": {"agree": 3, "disagree": 0}, "on_each_pair's_order": {"agree": 3, "disagree": 0}, "mean_difference": -0.29, "mean_absolute_difference_as_percent_of_the_mean_size": 24.7, "mean_absolute_difference_in_changes_between_members_as_percent_of_their_mean_size": 46.2}, "HSE06 against r²SCAN+rVV10": {"on_each_member's_sign": {"agree": 3, "disagree": 0}, "on_each_pair's_order": {"agree": 3, "disagree": 0}, "mean_difference": 0.56, "mean_absolute_difference_as_percent_of_the_mean_size": 47.7, "mean_absolute_difference_in_changes_between_members_as_percent_of_their_mean_size": 23.1}}}, {"quantity": "the barrier to uniform reversal by the tetragonal structure, in meV per formula unit", "methods_and_checks": ["DFT, from structures that the learned potential PET-MAD proposed. Each semilocal functional has its own relaxations, and any other method is a single point on those of r²SCAN+rVV10. A barrier is its top over the starting state, so it leaves out the larger climb from any lower structure on the way. Barriers have no measured values. The nearest checks against measurements follow, for r²SCAN+rVV10. The steepest slope of a uniform reversal's energy against its polarisation, on the route where it's least, against the coercive fields along c of (111) HfO2 films with Ce, Y or Zr: 7.7 times as large on 5 values (mark 50%). This missed our marks. Films switch by nuclei and moving walls."], "members": [{"member": "Hf0.5Zr0.5O2", "r²SCAN+rVV10": 43.0, "r²SCAN": 42.5, "PBEsol": 42.5, "LDA": 40.2, "HSE06": 41.0}, {"member": "HfO2", "note": "Its own record lists a doubt. In the polar phase the DFT code warned of no_initial_moments. In images of the route by the tetragonal structure, the DFT code warned of no_initial_moments.", "r²SCAN+rVV10": 73.2, "r²SCAN": 76.2, "PBEsol": 68.7, "LDA": 66.0, "HSE06": 68.6}, {"member": "ZrO2", "r²SCAN+rVV10": 48.8, "r²SCAN": 46.9, "PBEsol": 47.0, "LDA": 46.4, "HSE06": 46.1}], "agreement": {"margin": 2.0, "all methods": {"on_each_member's_sign": {"agree": 3, "disagree": 0}, "on_each_pair's_order": {"agree": 3, "disagree": 0}}, "r²SCAN against r²SCAN+rVV10": {"on_each_member's_sign": {"agree": 3, "disagree": 0}, "on_each_pair's_order": {"agree": 3, "disagree": 0}, "mean_difference": 0.2, "mean_absolute_difference_as_percent_of_the_mean_size": 3.3, "mean_absolute_difference_in_changes_between_members_as_percent_of_their_mean_size": 16.2}, "PBEsol against r²SCAN+rVV10": {"on_each_member's_sign": {"agree": 3, "disagree": 0}, "on_each_pair's_order": {"agree": 3, "disagree": 0}, "mean_difference": -2.27, "mean_absolute_difference_as_percent_of_the_mean_size": 4.1, "mean_absolute_difference_in_changes_between_members_as_percent_of_their_mean_size": 13.2}, "LDA against r²SCAN+rVV10": {"on_each_member's_sign": {"agree": 3, "disagree": 0}, "on_each_pair's_order": {"agree": 3, "disagree": 0}, "mean_difference": -4.13, "mean_absolute_difference_as_percent_of_the_mean_size": 7.5, "mean_absolute_difference_in_changes_between_members_as_percent_of_their_mean_size": 15.9}, "HSE06 against r²SCAN+rVV10": {"on_each_member's_sign": {"agree": 3, "disagree": 0}, "on_each_pair's_order": {"agree": 3, "disagree": 0}, "mean_difference": -3.1, "mean_absolute_difference_as_percent_of_the_mean_size": 5.6, "mean_absolute_difference_in_changes_between_members_as_percent_of_their_mean_size": 8.6}}}, {"quantity": "the barrier to uniform reversal across the cation planes, in meV per formula unit", "methods_and_checks": ["DFT, from structures that the learned potential PET-MAD proposed. Each semilocal functional has its own relaxations, and any other method is a single point on those of r²SCAN+rVV10. A barrier is its top over the starting state, so it leaves out the larger climb from any lower structure on the way. Barriers have no measured values. The nearest checks against measurements follow, for r²SCAN+rVV10. The steepest slope of a uniform reversal's energy against its polarisation, on the route where it's least, against the coercive fields along c of (111) HfO2 films with Ce, Y or Zr: 7.7 times as large on 5 values (mark 50%). This missed our marks. Films switch by nuclei and moving walls."], "members": [{"member": "Hf0.5Zr0.5O2", "r²SCAN+rVV10": 143.0, "r²SCAN": 158.2, "PBEsol": 143.7, "LDA": 135.3, "HSE06": 179.2}, {"member": "HfO2", "note": "Its own record lists a doubt. In the polar phase the DFT code warned of no_initial_moments. In the top of the route across the cation planes the DFT code warned of no_initial_moments.", "r²SCAN+rVV10": 158.8, "r²SCAN": 173.6, "PBEsol": 156.3, "LDA": 149.0, "HSE06": 191.9}, {"member": "ZrO2", "r²SCAN+rVV10": 123.6, "r²SCAN": 138.2, "PBEsol": 124.5, "LDA": 116.1, "HSE06": 160.7}], "agreement": {"margin": 2.0, "all methods": {"on_each_member's_sign": {"agree": 3, "disagree": 0}, "on_each_pair's_order": {"agree": 3, "disagree": 0}}, "r²SCAN against r²SCAN+rVV10": {"on_each_member's_sign": {"agree": 3, "disagree": 0}, "on_each_pair's_order": {"agree": 3, "disagree": 0}, "mean_difference": 14.9, "mean_absolute_difference_as_percent_of_the_mean_size": 10.5, "mean_absolute_difference_in_changes_between_members_as_percent_of_their_mean_size": 1.7}, "PBEsol against r²SCAN+rVV10": {"on_each_member's_sign": {"agree": 3, "disagree": 0}, "on_each_pair's_order": {"agree": 3, "disagree": 0}, "mean_difference": -0.3, "mean_absolute_difference_as_percent_of_the_mean_size": 1.0, "mean_absolute_difference_in_changes_between_members_as_percent_of_their_mean_size": 9.7}, "LDA against r²SCAN+rVV10": {"on_each_member's_sign": {"agree": 3, "disagree": 0}, "on_each_pair's_order": {"agree": 3, "disagree": 0}, "mean_difference": -8.33, "mean_absolute_difference_as_percent_of_the_mean_size": 5.9, "mean_absolute_difference_in_changes_between_members_as_percent_of_their_mean_size": 6.5}, "HSE06 against r²SCAN+rVV10": {"on_each_member's_sign": {"agree": 3, "disagree": 0}, "on_each_pair's_order": {"agree": 3, "disagree": 0}, "mean_difference": 35.5, "mean_absolute_difference_as_percent_of_the_mean_size": 25.0, "mean_absolute_difference_in_changes_between_members_as_percent_of_their_mean_size": 11.4}}}, {"quantity": "the polarisation that reverses by the tetragonal structure, in μC/cm²", "methods_and_checks": ["DFT, from structures that the learned potential PET-MAD proposed. Each semilocal functional has its own relaxations, and any other method is a single point on those of r²SCAN+rVV10. The nearest checks against measurements follow, for r²SCAN+rVV10. The polarisation by the tetragonal route, against spontaneous ones inferred from Y-doped HfO2 films: 12% off on 3 values (mark 20%). This met our marks. That polarisation, against √3 times the remanent one of (111) HfO2 films with Ce, Y or Zr: 2.1 times as large on 5 values (mark 20%); the changes are 46% off; 2 of 2 go the right way. This missed our marks. A remanent value counts only the part of a film that is polar and switches."], "members": [{"member": "Hf0.5Zr0.5O2", "r²SCAN+rVV10": 47.9, "r²SCAN": 46.2, "PBEsol": 48.9, "LDA": 50.8}, {"member": "HfO2", "note": "Its own record lists a doubt. In the polar phase the DFT code warned of no_initial_moments. In images of the route by the tetragonal structure, the DFT code warned of no_initial_moments.", "r²SCAN+rVV10": 49.9, "PBEsol": 50.5, "LDA": 52.7}, {"member": "ZrO2", "r²SCAN+rVV10": 48.2, "r²SCAN": 46.3, "PBEsol": 49.3, "LDA": 51.1}], "agreement": {"margin": 0.3, "all methods": {"on_each_member's_sign": {"agree": 3, "disagree": 0}, "on_each_pair's_order": {"agree": 2, "disagree": 0, "too_close_to_tell": 1}}, "PBEsol against r²SCAN+rVV10": {"on_each_member's_sign": {"agree": 3, "disagree": 0}, "on_each_pair's_order": {"agree": 2, "disagree": 0, "too_close_to_tell": 1}, "mean_difference": 0.9, "mean_absolute_difference_as_percent_of_the_mean_size": 1.8, "mean_absolute_difference_in_changes_between_members_as_percent_of_their_mean_size": 25.0}, "LDA against r²SCAN+rVV10": {"on_each_member's_sign": {"agree": 3, "disagree": 0}, "on_each_pair's_order": {"agree": 2, "disagree": 0, "too_close_to_tell": 1}, "mean_difference": 2.87, "mean_absolute_difference_as_percent_of_the_mean_size": 5.9, "mean_absolute_difference_in_changes_between_members_as_percent_of_their_mean_size": 5.0}, "r²SCAN against r²SCAN+rVV10": {"on_each_member's_sign": {"agree": 2, "disagree": 0}, "on_each_pair's_order": {"agree": 0, "disagree": 0, "too_close_to_tell": 1}, "mean_difference": -1.8, "mean_absolute_difference_as_percent_of_the_mean_size": 3.7, "mean_absolute_difference_in_changes_between_members_as_percent_of_their_mean_size": 66.7}}}, {"quantity": "the polarisation that reverses across the cation planes, in μC/cm²", "methods_and_checks": ["DFT, from structures that the learned potential PET-MAD proposed. Each semilocal functional has its own relaxations, and any other method is a single point on those of r²SCAN+rVV10. The nearest checks against measurements follow, for r²SCAN+rVV10. The polarisation by the tetragonal route, against spontaneous ones inferred from Y-doped HfO2 films: 12% off on 3 values (mark 20%). This met our marks. That polarisation, against √3 times the remanent one of (111) HfO2 films with Ce, Y or Zr: 2.1 times as large on 5 values (mark 20%); the changes are 46% off; 2 of 2 go the right way. This missed our marks. A remanent value counts only the part of a film that is polar and switches."], "members": [{"member": "Hf0.5Zr0.5O2", "r²SCAN+rVV10": 66.3, "r²SCAN": 67.7, "PBEsol": 66.1, "LDA": 65.9}, {"member": "HfO2", "note": "Its own record lists a doubt. In the polar phase the DFT code warned of no_initial_moments.", "r²SCAN+rVV10": 66.3, "r²SCAN": 67.5, "PBEsol": 66.0, "LDA": 65.7}, {"member": "ZrO2", "r²SCAN+rVV10": 66.9, "r²SCAN": 68.2, "PBEsol": 66.7, "LDA": 66.9}], "agreement": {"margin": 0.3, "all methods": {"on_each_member's_sign": {"agree": 3, "disagree": 0}, "on_each_pair's_order": {"agree": 2, "disagree": 0, "too_close_to_tell": 1}}, "r²SCAN against r²SCAN+rVV10": {"on_each_member's_sign": {"agree": 3, "disagree": 0}, "on_each_pair's_order": {"agree": 2, "disagree": 0, "too_close_to_tell": 1}, "mean_difference": 1.3, "mean_absolute_difference_as_percent_of_the_mean_size": 2.0, "mean_absolute_difference_in_changes_between_members_as_percent_of_their_mean_size": 33.3}, "PBEsol against r²SCAN+rVV10": {"on_each_member's_sign": {"agree": 3, "disagree": 0}, "on_each_pair's_order": {"agree": 2, "disagree": 0, "too_close_to_tell": 1}, "mean_difference": -0.233, "mean_absolute_difference_as_percent_of_the_mean_size": 0.4, "mean_absolute_difference_in_changes_between_members_as_percent_of_their_mean_size": 16.7}, "LDA against r²SCAN+rVV10": {"on_each_member's_sign": {"agree": 3, "disagree": 0}, "on_each_pair's_order": {"agree": 2, "disagree": 0, "too_close_to_tell": 1}, "mean_difference": -0.333, "mean_absolute_difference_as_percent_of_the_mean_size": 0.5, "mean_absolute_difference_in_changes_between_members_as_percent_of_their_mean_size": 100.0}}}]}